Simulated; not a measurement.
{"material": "Co(0001) on MgO(001) (rock salt structure)", "family": "metal films on oxides and halides", "design": {"metal": "Co(0001)", "substrate": "MgO(001)"}, "interface": "Co(0001) on MgO(001) (rock salt structure)", "metal_structure": "hcp", "model": "A clean film on a clean face, at 0 K. It is strained to a common cell with at least six of its atoms to a layer, and never to a smaller one or a multiple of that, even where the two lattices match, so it usually meets the face at many different sites. The work of adhesion is the work to part them, or twice the metal's surface energy if that is less. The contact angle follows from it by the Young–Dupré equation.", "method": "r²SCAN+rVV10 with PAW at 450 eV, in the DFT code. The learned potential PET-MAD searched for the face's reconstruction and the film's placing, and DFT relaxed the lowest that it found, with the ceramic's lower half held and the film's outer layers rigid. There is no dipole correction. Each material's crystal and surface energy, and an insulator's band edges, were calculated once beforehand, and aren't among this design's timed runs.", "check_against_measurements": {"summary": "The work of adhesion was compared with published wetting, mostly read at second hand (Harding 1970, Ogino 1973, Li 1992, Gladkikh 2015, and others). Nearly all is of liquid drops, whose works were divided by 0.78, the median ratio of the liquids' measured tensions to the calculated surface energies. On 46 pairs, changes were 0.73 J/m² off, against 0.84 for predicting none, but changes of substrate alone were no better than predicting none, and Fe, Co and Ni on silica came out about 1 J/m² too low. So the least change is supported only for a change of metal. A single contact angle, fitted to all pairs, does better, at 0.60. Pairs that reacted in the laboratory were left out, though some are allowed here, such as Ti on MgO. The angle was not scored, and the height and the barrier are unchecked. Three pairs that were found later, on Y₂O₃ and BaTiO₃, were missed by 0.4 to 0.6 J/m², and leave those figures nearly as they are. Only 16 of the listed crystals were compared, so the rest are unchecked, as are films of Sb, Bi and compounds.", "properties": {"work of adhesion": {"bar": "missed, with an error in a change of 0.73 J/m² where at most 0.45 was allowed, and 73% of signs right where 80% were needed", "least_change_taken_as_resolved": "0.8 J/m²"}}, "failed": {"a work of adhesion's change between two substrates": "an error in a change of 0.68 J/m², against a bar of 0.45 and 0.60 for predicting no change"}}, "warnings": ["The pair was screened for reactions by a potential with no spin, which can miss this metal's."], "work_of_adhesion_J_per_m2": 0.97, "work_to_part_J_per_m2": 0.97, "work_to_part_before_sides_relax_J_per_m2": 1.36, "work_to_part_by_PET_MAD_J_per_m2": 0.94, "contact_angle_degrees": 128, "metal_surface_energy_J_per_m2": 2.55, "ceramic_surface_energy_mean_of_both_faces_J_per_m2": 1.26, "first_layer_above_highest_ceramic_atom_angstrom": 2.52, "first_layer_to_nearest_ceramic_atom": {"Co–O": {"least_angstrom": 2.14, "mean_angstrom": 2.82}, "Co–Mg": {"least_angstrom": 2.77, "mean_angstrom": 2.86}}, "area_angstrom2": 70.4, "film_principal_strains": [-0.0172, -0.0273], "angle_as_laid_between_film_shortest_in_plane_bond_and_face_shortest_repeat_degrees": 15.3, "k_mesh": [6, 2, 1], "electron_barrier_with_HSE06_edges_eV": 3.46, "ceramic_HSE06_gap_on_its_mesh_eV": 6.61, "barrier_range_over_the_middle_atoms_eV": 0.26, "barrier_definition": "The bulk's HSE06 conduction edge, lined up on the electrostatic potential at the slab's middle atoms, less the slab's r²SCAN+rVV10 Fermi level. The range is the span of those atoms' line-ups. That span is between single sites of a thin, relaxed slab, and isn't the mean's error. In 101 test designs the innermost atoms alone moved the mean by at most about 0.25 eV.", "bulk_HSE06_and_r2SCAN_edges_seconds_on_16_CPUs": 3, "structure_relaxed_by_PET_MAD": {"cell_angstrom": [[2.966, 2.966, 0.0], [-11.866, 11.866, 0.0], [0.0, 0.0, 25.716]], "elements": ["O", "O", "O", "O", "O", "O", "O", "O", "Mg", "Mg", "Mg", "Mg", "Mg", "Mg", "Mg", "Mg", "O", "O", "O", "O", "O", "O", "O", "O", "Mg", "Mg", "Mg", "Mg", "Mg", "Mg", "Mg", "Mg", "O", "O", "O", "O", "O", "O", "O", "O", "Mg", "Mg", "Mg", "Mg", "Mg", "Mg", "Mg", "Mg", "O", "O", "O", "O", "O", "O", "O", "O", "Mg", "Mg", "Mg", "Mg", "Mg", "Mg", "Mg", "Mg", "Co", "Co", "Co", "Co", "Co", "Co", "Co", "Co", "Co", "Co", "Co", "Co", "Co", "Co", "Co", "Co", "Co", "Co", "Co", "Co", "Co", "Co", "Co", "Co", "Co", "Co", "Co", "Co", "Co", "Co", "Co", "Co", "Co", "Co", "Co", "Co", "Co", "Co", "Co", "Co", "Co", "Co", "Co", "Co", "Co", "Co", "Co", "Co", "Co", "Co", "Co", "Co", "Co", "Co", "Co", "Co"], "positions_angstrom": [[-7.416, 10.383, 5.5], [-7.416, 13.349, 5.5], [-4.45, 7.416, 5.5], [-4.45, 10.383, 5.5], [-1.483, 4.45, 5.5], [-1.483, 7.416, 5.5], [1.483, 1.483, 5.5], [1.483, 4.45, 5.5], [-5.933, 11.866, 5.54], [-8.899, 11.866, 5.54], [-2.966, 8.899, 5.54], [-5.933, 8.899, 5.54], [0.0, 5.933, 5.54], [-2.966, 5.933, 5.54], [2.966, 2.966, 5.54], [-0.0, 2.966, 5.54], [-8.899, 8.899, 7.622], [-8.899, 11.866, 7.622], [-5.933, 5.933, 7.622], [-5.933, 8.899, 7.622], [-2.966, 2.966, 7.622], [-2.966, 5.933, 7.622], [0.0, 0.0, 7.622], [-0.0, 2.966, 7.622], [-7.416, 10.383, 7.622], [-7.416, 13.349, 7.622], [-4.45, 7.416, 7.622], [-4.45, 10.383, 7.622], [-1.483, 4.45, 7.622], [-1.483, 7.416, 7.622], [1.483, 1.483, 7.622], [1.483, 4.45, 7.622], [-7.423, 10.391, 9.728], [-7.405, 13.34, 9.74], [-4.439, 7.408, 9.729], [-4.449, 10.382, 9.725], [-1.486, 4.453, 9.731], [-1.492, 7.427, 9.74], [1.487, 1.48, 9.731], [1.485, 4.45, 9.718], [-8.896, 8.898, 9.723], [-8.898, 11.866, 9.729], [-5.934, 5.935, 9.724], [-5.932, 8.899, 9.713], [-2.966, 2.966, 9.722], [-2.966, 5.933, 9.729], [0.001, -0.0, 9.723], [0.002, 2.966, 9.719], [-5.942, 11.88, 11.89], [-8.862, 11.833, 11.884], [-2.947, 8.886, 11.891], [-5.932, 8.898, 11.727], [0.012, 5.921, 11.752], [-2.995, 5.966, 11.892], [2.958, 2.976, 11.757], [0.006, 2.967, 11.893], [-7.39, 10.36, 11.846], [-10.394, 10.397, 11.876], [-4.47, 7.439, 11.848], [-7.414, 7.415, 11.906], [-1.484, 4.451, 11.893], [-4.43, 4.434, 11.876], [1.491, 1.477, 11.894], [-1.48, 1.483, 11.843], [-2.339, 2.357, 14.297], [0.012, 2.96, 13.966], [-4.004, 4.001, 14.432], [-1.682, 4.636, 14.478], [-5.748, 5.757, 13.988], [-3.302, 6.28, 14.037], [-7.413, 7.397, 14.486], [-5.094, 8.064, 14.371], [-9.056, 9.063, 13.983], [-6.746, 9.715, 14.364], [-10.81, 10.807, 14.436], [-8.528, 11.51, 14.054], [-12.453, 12.471, 14.288], [-10.175, 13.13, 14.477], [-2.645, 3.68, 16.316], [-0.282, 4.319, 16.243], [-4.341, 5.432, 16.16], [-2.03, 6.041, 16.288], [-6.007, 7.067, 16.27], [-3.664, 7.717, 16.123], [-7.747, 8.806, 16.266], [-5.408, 9.407, 16.318], [-9.381, 10.473, 16.165], [-7.097, 11.147, 16.119], [-11.135, 12.169, 16.315], [-8.773, 12.784, 16.291], [-0.934, 2.011, 16.136], [-10.494, 14.532, 16.239], [-2.292, 2.349, 18.212], [0.039, 2.985, 18.212], [-3.987, 4.044, 18.212], [-1.656, 4.68, 18.212], [-5.682, 5.739, 18.212], [-3.351, 6.375, 18.212], [-7.377, 7.434, 18.212], [-5.046, 8.07, 18.212], [-9.072, 9.13, 18.212], [-6.742, 9.765, 18.212], [-10.768, 10.825, 18.212], [-8.437, 11.46, 18.212], [-12.463, 12.52, 18.212], [-10.132, 13.156, 18.212], [-2.645, 3.691, 20.216], [-0.314, 4.327, 20.216], [-4.34, 5.386, 20.216], [-2.009, 6.022, 20.216], [-6.035, 7.081, 20.216], [-3.704, 7.717, 20.216], [-7.73, 8.776, 20.216], [-5.4, 9.412, 20.216], [-9.426, 10.472, 20.216], [-7.095, 11.107, 20.216], [-11.121, 12.167, 20.216], [-8.79, 12.802, 20.216], [-0.95, 1.996, 20.216], [-10.485, 14.498, 20.216]]}, "structure_relaxed_by_DFT": {"cell_angstrom": [[2.966, 2.966, 0.0], [-11.866, 11.866, 0.0], [0.0, 0.0, 25.716]], "elements": ["O", "O", "O", "O", "O", "O", "O", "O", "Mg", "Mg", "Mg", "Mg", "Mg", "Mg", "Mg", "Mg", "O", "O", "O", "O", "O", "O", "O", "O", "Mg", "Mg", "Mg", "Mg", "Mg", "Mg", "Mg", "Mg", "O", "O", "O", "O", "O", "O", "O", "O", "Mg", "Mg", "Mg", "Mg", "Mg", "Mg", "Mg", "Mg", "O", "O", "O", "O", "O", "O", "O", "O", "Mg", "Mg", "Mg", "Mg", "Mg", "Mg", "Mg", "Mg", "Co", "Co", "Co", "Co", "Co", "Co", "Co", "Co", "Co", "Co", "Co", "Co", "Co", "Co", "Co", "Co", "Co", "Co", "Co", "Co", "Co", "Co", "Co", "Co", "Co", "Co", "Co", "Co", "Co", "Co", "Co", "Co", "Co", "Co", "Co", "Co", "Co", "Co", "Co", "Co", "Co", "Co", "Co", "Co", "Co", "Co", "Co", "Co", "Co", "Co", "Co", "Co", "Co", "Co", "Co", "Co"], "positions_angstrom": [[-7.416, 10.383, 5.5], [-7.416, 13.349, 5.5], [-4.45, 7.416, 5.5], [-4.45, 10.383, 5.5], [-1.483, 4.45, 5.5], [-1.483, 7.416, 5.5], [1.483, 1.483, 5.5], [1.483, 4.45, 5.5], [-5.933, 11.866, 5.54], [-8.899, 11.866, 5.54], [-2.966, 8.899, 5.54], [-5.933, 8.899, 5.54], [0.0, 5.933, 5.54], [-2.966, 5.933, 5.54], [2.966, 2.966, 5.54], [0.0, 2.966, 5.54], [-8.899, 8.899, 7.622], [-8.899, 11.866, 7.622], [-5.933, 5.933, 7.622], [-5.933, 8.899, 7.622], [-2.966, 2.966, 7.622], [-2.966, 5.933, 7.622], [0.0, 0.0, 7.622], [0.0, 2.966, 7.622], [-7.416, 10.383, 7.622], [-7.416, 13.349, 7.622], [-4.45, 7.416, 7.622], [-4.45, 10.383, 7.622], [-1.483, 4.45, 7.622], [-1.483, 7.416, 7.622], [1.483, 1.483, 7.622], [1.483, 4.45, 7.622], [-7.417, 10.384, 9.727], [-7.41, 13.344, 9.724], [-4.447, 7.415, 9.729], [-4.448, 10.384, 9.733], [-1.48, 4.449, 9.727], [-1.489, 7.423, 9.727], [1.481, 1.488, 9.724], [1.484, 4.451, 9.723], [-8.9, 8.901, 9.713], [-8.899, 11.867, 9.719], [-5.932, 5.933, 9.714], [-5.933, 8.901, 9.717], [-2.964, 2.966, 9.714], [-2.966, 5.934, 9.72], [-0.0, 0.002, 9.713], [0.001, 2.968, 9.712], [-5.946, 11.88, 11.875], [-8.887, 11.855, 11.814], [-2.953, 8.887, 11.874], [-5.932, 8.903, 11.775], [0.01, 5.927, 11.783], [-2.98, 5.948, 11.83], [2.96, 2.978, 11.783], [0.003, 2.968, 11.875], [-7.411, 10.38, 11.82], [-10.403, 10.405, 11.824], [-4.457, 7.426, 11.821], [-7.414, 7.42, 11.856], [-1.493, 4.464, 11.842], [-4.428, 4.43, 11.827], [1.5, 1.471, 11.838], [-1.48, 1.486, 11.817], [-2.345, 2.36, 14.429], [0.029, 2.979, 14.01], [-4.023, 4.023, 14.577], [-1.671, 4.635, 14.616], [-5.756, 5.781, 14.036], [-3.328, 6.302, 14.244], [-7.418, 7.394, 14.628], [-5.083, 8.051, 14.52], [-9.032, 9.063, 14.028], [-6.752, 9.722, 14.512], [-10.786, 10.787, 14.581], [-8.506, 11.477, 14.28], [-12.449, 12.464, 14.418], [-10.173, 13.14, 14.613], [-2.661, 3.664, 16.499], [-0.285, 4.304, 16.419], [-4.344, 5.434, 16.353], [-2.041, 6.021, 16.474], [-6.017, 7.055, 16.453], [-3.654, 7.727, 16.309], [-7.75, 8.791, 16.452], [-5.416, 9.39, 16.516], [-9.376, 10.459, 16.359], [-7.077, 11.148, 16.314], [-11.145, 12.148, 16.496], [-8.789, 12.765, 16.475], [-0.922, 2.019, 16.318], [-10.503, 14.524, 16.416], [-2.304, 2.332, 18.507], [0.027, 2.968, 18.507], [-3.999, 4.027, 18.507], [-1.669, 4.663, 18.507], [-5.694, 5.722, 18.507], [-3.364, 6.358, 18.507], [-7.39, 7.418, 18.507], [-5.059, 8.053, 18.507], [-9.085, 9.113, 18.507], [-6.754, 9.748, 18.507], [-10.78, 10.808, 18.507], [-8.449, 11.444, 18.507], [-12.475, 12.503, 18.507], [-10.144, 13.139, 18.507], [-2.657, 3.674, 20.51], [-0.327, 4.31, 20.51], [-4.352, 5.369, 20.51], [-2.022, 6.005, 20.51], [-6.048, 7.064, 20.51], [-3.717, 7.7, 20.51], [-7.743, 8.76, 20.51], [-5.412, 9.395, 20.51], [-9.438, 10.455, 20.51], [-7.107, 11.09, 20.51], [-11.133, 12.15, 20.51], [-8.802, 12.786, 20.51], [-0.962, 1.979, 20.51], [-10.497, 14.481, 20.51]]}, "run_times": ["search of a film's placings with PET-MAD (120 atoms): 114 s on 16 vCPUs (AMD EPYC).", "r²SCAN+rVV10 relaxation of a slab (120 atoms): 491 s on 60 vCPUs (AMD EPYC).", "r²SCAN+rVV10 relaxation of a slab, 4 runs (56 to 64 atoms): 25 to 1,637 s each on 16 vCPUs (AMD EPYC).", "r²SCAN+rVV10 levels of a slab (120 atoms): 108 s on 60 vCPUs (AMD EPYC)."]}